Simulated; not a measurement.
{"formula": "KGeO(PO4)", "space_group": "Pna2_1", "property": "point defect", "of": {"defect": "C on O's site", "site": ["O", "4a", 0.109, 0.8115, 0.5323]}, "method": {"name": "HSE06 supercell at one k-point, with the atoms held where r²SCAN left them after a search in PBEsol, and corrected for its size", "program": "VASP 6.6.1, with our DFT code for the band gap and the permittivities, and pydefect 0.10.1 for the correction"}, "notes": ["Only the nearest neighbours are listed, so longer bonds may be left out.", "The remaining notes are on the crystal's structure and ground state.", "The gap in r²SCAN is typically 20 to 30% too narrow, by our tests."], "caution": "Some of these results are doubtful; see the notes after them.", "values": {"host_band_gap_eV": 5.64, "stable_charges": null, "transition_levels": [{"charges": "+2/+1", "above_valence_band_eV": 2.09, "below_conduction_band_eV": 3.55}, {"charges": "+1/-1", "above_valence_band_eV": null, "below_conduction_band_eV": null}, {"charges": "-1/-2", "above_valence_band_eV": 4.91, "below_conduction_band_eV": 0.73}]}, "structure": {"cell": {"a": 12.619, "b": 6.305, "c": 10.069}, "sites": [["K", "4a", 0.1087, 0.1889, 0], ["K", "4a", 0.1192, 0.779, 0.253], ["Ge", "4a", 0.1294, 0.498, 0.5641], ["Ge", "4a", 0.2489, 0.754, 0.8131], ["P", "4a", 0.0024, 0.6668, 0.8144], ["P", "4a", 0.1799, 0.0037, 0.5623], ["O", "4a", 0.0141, 0.4831, 0.4336], ["O", "4a", 0.0172, 0.5262, 0.6899], ["O", "4a", 0.0986, 0.812, 0.837], ["O", "4a", 0.0957, 0.1933, 0.2912], ["O", "4a", 0.1098, 0.1961, 0.5934], ["O", "4a", 0.109, 0.8115, 0.5323], ["O", "4a", 0.2235, 0.4668, 0.4302], ["O", "4a", 0.2298, 0.5465, 0.6881], ["O", "4a", 0.243, 0.46, 0.1773], ["O", "4a", 0.2456, 0.5413, 0.9432]], "relaxed_in": "r²SCAN", "starting_structure": "a measured one from the Crystallography Open Database"}, "ground_state": {"method": "r²SCAN", "program": "our DFT code", "energy_above_hull_meV_per_atom": 0, "magnetic_order": "none"}, "notes_on_the_results": {"notes": ["Charges from +2 to −2 were calculated, in a supercell of 128 atoms whose images lie 11.9 Å apart. There, at one mean-value k-point, away from Γ, VASP relaxed 18 defect structures with PBEsol, and then, with r²SCAN, the best at each charge that the defect held. A relaxation stops, often at its first step in the second functional, once it is predicted to gain under 4 meV more in the first or 8 meV in the second, and that gain is counted. One that runs out of steps may have up to 50 meV left. The size correction (after Kumagai and Oba) uses a static permittivity of 7.8 to 8.9 by axis. Of three sites it is on the one that is lowest at a charge of −2, by 0.48 and 0.78 eV in PBEsol. Its other charges were started only there, and on another site its levels may differ. Of the ten sites that O has, only three were calculated.", "VASP then ran HSE06 on five of the defect's structures and on the perfect cell, with the atoms held. Those are the states that were stable in r²SCAN or might become so, and the hybrid hasn't tested any other charge. The valence-band top is the perfect cell's highest level, moved by r²SCAN's step from its k-point to the true top, and the gap of 5.6 eV is HSE06's by our DFT code.", "The study in r²SCAN has these doubts. The closed shell at a charge of 0 came out unstable beside a stable open one, from whose structure it wasn't started. So a lower form or spin of it may have been missed, and its energy and levels aren't settled. That charge may be the lowest in mid-gap, so the energy there isn't settled. The hybrid ran only on its structures, so a level beside a charge of 0 isn't settled here either.", "As the Fermi level rises through the gap, the defect's charge seems to go from +2 to +1, then −1, then −2. (+2/+1) lies 2.09 eV above the valence-band top and 3.55 eV below the conduction-band bottom. (+1/−1) isn't settled, and came out 3.42 eV above the valence-band top and 2.22 eV below the conduction-band bottom. It takes more than one electron at once (negative U), and there the charge 0 lies 0.38 eV higher. (−1/−2) lies 4.91 eV above the valence-band top and 0.73 eV below the conduction-band bottom.", "Counting from the valence-band top, the study from r²SCAN's energies, in the same gap, has (+2/+1) at 2.01 eV; (+1/−1) at 3.30 eV; (−1/−2) at 4.94 eV. Not all of that study's levels are settled.", "At a charge of −2, it has 1 P at 1.61 Å and 1 Ge at 1.86 Å, where O had 1 P at 1.54 Å and 1 Ge at 2.02 Å, and lies 0.3 Å off the site. At a charge of −1, with one unpaired electron and 73% of the atoms' spin on one C, it has 1 P at 1.68 Å and 1 Ge at 1.94 Å, where O had 1 P at 1.54 Å and 1 Ge at 2.02 Å. At a charge of +1, with one unpaired electron and 65% of the atoms' spin on one C, it has 1 O at 1.38 Å, where O had 1 P at 1.54 Å (of which 1 P is now 1.77 Å away), and lies 1.0 Å off the site. At a charge of +2, it has 1 O at 1.26 Å, where O had 1 P at 1.54 Å (of which 1 P is now 1.88 Å away), and lies 1.1 Å off the site, and one K atom has moved 0.8 Å away from the defect's site.", "In the study in r²SCAN, the last electron at a charge of −2 is bound hardly more deeply, if at all, than one that traps itself in the perfect crystal, which gains 0.60 eV with its self-interaction avoided. So it may belong or pass to the host, and that charge may not be stable. HSE06 often makes so wide a gap too narrow, by a few tenths of an eV or, in the widest, by over 2 eV, so levels may lie further from one edge or both than is given, and one just inside the true gap may be missed."], "on_the_method": {"known_error": "Only two deep acceptors' levels were checked, which were 0.06 and 0.13 eV deeper than measured."}}, "run_times": {"this_property": ["Our DFT code, r²SCAN single point (64 atoms, 12 k-points): 59 s on 4 vCPUs (Intel Xeon).", "Our DFT code, HSE06 single point (64 atoms, 12 k-points): 2.4 min on 32 vCPUs (AMD EPYC).", "Our DFT code, r²SCAN single point with band energies (64 atoms, 45 k-points, bands at 4 k-points): 45 s on 16 vCPUs (Intel Xeon).", "Our DFT code, r²SCAN DFPT Γ-point phonons, permittivity and Born charges with their ground state (64 atoms, 12 k-points, further k-points of its own for the field's response): 5.9 min on 16 vCPUs (Intel Xeon).", "pydefect, finite-size charge corrections, 22 runs: 1 to 6 s each on 4 vCPUs (AMD EPYC), summing to 60 s.", "Its runs, timed or not, include those on the perfect crystal, and the semilocal search for the defect's structures."]}}